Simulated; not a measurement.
{"formula": "Hf4VRu5", "space_group": "P4/mmm", "property": "electric field gradients and quadrupole couplings", "method": {"name": "r²SCAN", "program": "dft", "known_error": "In our tests on 74 crystals, none a known magnet or with a U, 83 quadrupole couplings lay typically 10% from the measured ones, but small ones can be far off, and in four salts with nearly degenerate d orbitals Fe's Mössbauer splittings were mostly 1.6 to 3 times too large."}, "notes": ["The gradients are for atoms at rest. Vzz is the tensor's principal value of largest size. A coupling is the size of eQVzz/h, for the isotope's tabulated quadrupole moment Q (Stone, IAEA, INDC(NDS)-0833, 2021). A site's number counts its element's sites in the structure's order.", "Spin–orbit coupling is left out, which can move the gradients at and beside Hf. In our tests it moved some heavy elements' by next to nothing, and Bi's in Bi₂Se₃ by over half.", "The gradients are those of the magnetic state, whose order, uneven filling of the orbitals or slight distortion can give a site a gradient or an asymmetry that the structure's symmetry forbids. Where it makes a site's atoms differ, the largest is given. An NQR line leaves out the hyperfine field of that order, which would split it.", "The remaining notes are on the crystal's structure and ground state.", "r²SCAN can give a metal moments that are too large, or that the real one lacks, and can choose the wrong order."], "caution": "Some of these results are doubtful; see the notes after them.", "values": {"sites": {"Hf1": {"Vzz_1e21_V_per_m2": null}, "Hf2": {"Vzz_1e21_V_per_m2": null}, "V": {"Vzz_1e21_V_per_m2": -4.96, "asymmetry": 0.16, "Vzz_axis": "along c", "isotope": "51V", "quadrupole_coupling_size_MHz": 6.24, "highest_NQR_line_MHz": 1.33}, "Ru1": {"Vzz_1e21_V_per_m2": 1.7, "asymmetry": 0.08, "isotope": "101Ru", "quadrupole_coupling_size_MHz": 18.9, "highest_NQR_line_MHz": 5.66}, "Ru2": {"Vzz_1e21_V_per_m2": -5.78, "asymmetry": 0.03, "isotope": "101Ru", "quadrupole_coupling_size_MHz": 64.3, "highest_NQR_line_MHz": 19.3}, "Ru3": {"Vzz_1e21_V_per_m2": 1.87, "asymmetry": 0.01, "isotope": "101Ru", "quadrupole_coupling_size_MHz": 20.8, "highest_NQR_line_MHz": 6.24}}}, "structure": {"cell": {"a": 3.198, "c": 15.844}, "sites": [["Hf", "2g", 0, 0, 0.1918], ["Hf", "2g", 0, 0, 0.3972], ["V", "1a", 0, 0, 0], ["Ru", "1d", 0.5, 0.5, 0.5], ["Ru", "2h", 0.5, 0.5, 0.0909], ["Ru", "2h", 0.5, 0.5, 0.2953]], "relaxed_in": "r²SCAN", "starting_structure": "a guess, made by putting other elements into a known structure and scaling its cell"}, "ground_state": {"method": "r²SCAN", "program": "dft", "energy_above_hull_meV_per_atom": 44, "magnetic_order": "antiferromagnetic"}, "notes_on_the_results": {"notes": ["In 10²¹ V/m², Vzz comes out as +0.85 (asymmetry 0.07) at Hf1 and +0.15 (asymmetry 0.45) at Hf2. That isn't given as a value, since it changes much with the k-points.", "By Löwdin's projections, V's d orbitals hold 3.71 electrons, and dxy + dx²−y² − (dxz + dyz)/2 − dz² is −0.29, with z along the axis of Vzz. These counts move charge from anions to cations, so they compare only between sites with like neighbours, and to about 0.03 electron. A positive imbalance makes Vzz more positive, but uneven p orbitals, which aren't counted, often outweigh it.", "At Ru1, Ru2 and Ru3, a coarser mesh of k-points may change the gradient by up to a quarter, or by 0.04 × 10²¹ V/m² where it is small."]}, "run_times": {"this_property": ["r²SCAN single point with electric field gradients, 2 runs (20 atoms, spin-polarised): 96 s (256 k-points) and 2.2 min (680 k-points) on 16 vCPUs (Intel Xeon).", "r²SCAN single point (20 atoms, 512 k-points, spin-polarised): 2.3 min on 16 vCPUs (AMD EPYC).", "Together these used 98 vCPU-minutes."]}}